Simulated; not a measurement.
{"formula": "Sr11In3Al4", "space_group": "Fm-3m", "property": "surface energy and work function", "of": {"face": "(1 1 1)", "terminations": ["Sr, with Al at 0.87 Å beneath it as cut", "Al, with 3 Sr at 0.46 Å beneath it as cut"]}, "method": {"name": "r²SCAN on a slab", "program": "dft", "known_error": "In our r²SCAN tests on four faces of Fe and Ni, work functions were 0.25 to 1.0 eV too low, and Fe's mean surface energy matched measurement; other magnets' are untested."}, "notes": ["The slab was started in the crystal's magnetic order, and no other was tried at the face.", "The surface stress is rough: in our test on one face of a metal, it went from 0.8 to 1.9 N/m with the mesh and the thickness.", "The cut breaks 14.2 Sr–Sr (3.99 to 4.25 Å), 6.7 Sr–In (3.60 to 3.85 Å) and 4.5 Sr–Al (3.49 Å) bonds per nm², for the two new faces together.", "The slab's two sides differ, so its energy and stress are their means, and any pair of numbers is in the order of the terminations.", "The slab is bare and stoichiometric. A learned potential (PET-OMat) chose its cut and starting positions, from which r²SCAN relaxed it, with its middle held. A reconstruction may have been missed, and no other thickness was tried."], "caution": "Some of these results are doubtful; see the notes after them.", "structure": {"cell": {"a": 17.556}, "sites": [["Sr", "4a", 0, 0, 0], ["Sr", "4b", 0.5, 0.5, 0.5], ["Sr", "32f", 0.3689, 0.3689, 0.3689], ["Sr", "48h", 0, 0.1687, 0.1687], ["In", "24e", 0.2808, 0, 0], ["Al", "32f", 0.1952, 0.1952, 0.1952]], "relaxed_in": "r²SCAN", "starting_structure": "a calculated one from the Materials Project", "slab": {"atoms": 144, "thickness_A": 20.3, "surface_cell": {"a": 12.42, "b": 21.49, "gamma": 90.0}}}, "values": {"mean_surface_energy_J_per_m2": 0.48, "work_function_eV": [2.87, 2.94], "mean_tensile_surface_stress_averaged_over_directions_N_per_m": 0.6, "outer_atoms_move_out_from_slab_middle_A": [{"Sr": -0.43}, {"Al": -0.03}]}, "ground_state": {"method": "r²SCAN", "program": "dft", "energy_above_hull_meV_per_atom": 4, "magnetic_order": "antiferromagnetic"}, "notes_on_the_results": {"notes": ["Another cut of this face, which the learned potential puts about as low or lower, wasn't calculated to the end or failed a check.", "The remaining notes are on the crystal's structure and ground state.", "DFT often gives a metal weak moments that the real one lacks, so this one's may not be real."]}, "run_times": {"this_property": ["The learned potential PET-OMat, first guess at the structure, which DFT may not use (72 atoms): 11 s on 4 vCPUs (AMD EPYC).", "The learned potential PET-OMat, screening and relaxations of candidate slabs, 4 runs: from 67 s (at most 96 atoms, 1 face) to 5.5 min (at most 156 atoms, 4 faces) on 16 vCPUs, summing to 9.3 min.", "r²SCAN relaxation in a fixed cell, 2 runs (144 atoms, 6 k-points, spin-polarised, cell with vacuum): 13 min (6 steps) and 20 min (5 steps) on 32 vCPUs (AMD EPYC).", "r²SCAN relaxation in a fixed cell, 3 runs (72 atoms, 9 k-points, spin-polarised, cell with vacuum): from 3.5 min (4 steps) to 7.7 min (6 steps) on 16 vCPUs (AMD EPYC), summing to 19 min.", "r²SCAN single point, 2 runs (144 atoms, 15 k-points, spin-polarised, cell with vacuum): 25 to 66 min each on 32 vCPUs (Intel Xeon).", "r²SCAN single point, 5 runs (72 atoms, spin-polarised): from 2.8 min (100 k-points) to 12 min (20 k-points, cell with vacuum) on 16 vCPUs (AMD EPYC), summing to 35 min.", "Together these used 83 vCPU-hours.", "These runs were for 4 cuts of its faces together."]}}